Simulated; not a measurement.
{"formula": "BiCuO3", "space_group": "Pnma", "property": "Raman spectrum", "method": {"name": "harmonic modes at Γ, from force constants, Born charges and Raman tensors by perturbation theory in r²SCAN, with Placzek's formula for a powder's areas at 532 nm and 300 K, off resonance", "program": "The DFT code, with our own scripts for the modes, their symmetries and their areas", "known_error": "In our tests on 40 insulators, half of 110 measured Raman lines were met within 1.4%, and nine in ten within 7%; the line of largest area was the one that is measured strongest in 8 of 10 crystals (whose spectra we took from memory), and no efficiency was set against a measured one."}, "notes": ["Strongest means of largest area. Widths aren't calculated, and a narrow line may stand taller.", "Only a few kinds of bond are examined in naming a mode's motion, so it may also stretch others.", "The vibrations are calculated without spin–orbit coupling, which can shift them with such heavy atoms.", "The remaining notes are on the crystal's structure and ground state.", "r²SCAN binds monovalent Cu in oxides too weakly against divalent Cu and the metal, by about 0.1 eV for each Cu atom in our test against measurement. So it makes Cu₂O unstable against CuO and Cu, though the real one is stable.", "r²SCAN puts Cu's and Ag's filled d levels too high, so such a compound's gap is typically 0.8 to 1.5 eV too narrow, and can close."], "caution": "Some of these results are doubtful; see the notes after them.", "values": {"lines_allowed_by_symmetry": 24, "strongest_line_cm-1": 614, "strongest_line_percent_of_area": 35, "strongest_line_efficiency_1e-9_per_cm_per_sr": 20000, "total_efficiency_1e-9_per_cm_per_sr": 58000, "lines": [{"frequency_cm-1": 59, "symmetry": "Ag", "area_percent_of_strongest": 6, "kinetic_energy_and_motion": "Bi 90%"}, {"frequency_cm-1": 72, "symmetry": "B3g", "area_percent_of_strongest": 1, "kinetic_energy_and_motion": "Bi 93%"}, {"frequency_cm-1": 77, "symmetry": "B1g", "area_percent_of_strongest": 5, "kinetic_energy_and_motion": "O 98%"}, {"frequency_cm-1": 106, "symmetry": "B2g", "area_percent_of_strongest": "<1", "kinetic_energy_and_motion": "Bi 95%"}, {"frequency_cm-1": 114, "symmetry": "Ag", "area_percent_of_strongest": 9, "kinetic_energy_and_motion": "Bi 93%"}, {"frequency_cm-1": 129, "symmetry": "B3g", "area_percent_of_strongest": 2, "kinetic_energy_and_motion": "O 96%"}, {"frequency_cm-1": 144, "symmetry": "B2g", "area_percent_of_strongest": "<1", "kinetic_energy_and_motion": "Bi 97%"}, {"frequency_cm-1": 147, "symmetry": "B1g", "area_percent_of_strongest": 7, "kinetic_energy_and_motion": "Bi 98%"}, {"frequency_cm-1": 180, "symmetry": "Ag", "area_percent_of_strongest": 49, "kinetic_energy_and_motion": "O 87%"}, {"frequency_cm-1": 241, "symmetry": "B2g", "area_percent_of_strongest": 3, "kinetic_energy_and_motion": "O 95%"}, {"frequency_cm-1": 325, "symmetry": "Ag", "area_percent_of_strongest": 7, "kinetic_energy_and_motion": "O 96%"}, {"frequency_cm-1": 356, "symmetry": "B2g", "area_percent_of_strongest": "<1", "kinetic_energy_and_motion": "O 100%"}, {"frequency_cm-1": 389, "symmetry": "B3g", "area_percent_of_strongest": "<1", "kinetic_energy_and_motion": "O 98%"}, {"frequency_cm-1": 422, "symmetry": "Ag", "area_percent_of_strongest": 14, "kinetic_energy_and_motion": "O 100%"}, {"frequency_cm-1": 434, "symmetry": "B2g", "area_percent_of_strongest": 2, "kinetic_energy_and_motion": "O 100%"}, {"frequency_cm-1": 503, "symmetry": "B1g", "area_percent_of_strongest": 9, "kinetic_energy_and_motion": "O 100%"}, {"frequency_cm-1": 505, "symmetry": "Ag", "area_percent_of_strongest": 31, "kinetic_energy_and_motion": "O 100%"}, {"frequency_cm-1": 533, "symmetry": "B3g", "area_percent_of_strongest": "<1", "kinetic_energy_and_motion": "O 100%; stretches Cu–O"}, {"frequency_cm-1": 548, "symmetry": "B1g", "area_percent_of_strongest": 3, "kinetic_energy_and_motion": "O 100%; stretches Cu–O"}, {"frequency_cm-1": 582, "symmetry": "B2g", "area_percent_of_strongest": "<1", "kinetic_energy_and_motion": "O 98%"}, {"frequency_cm-1": 596, "symmetry": "B1g", "area_percent_of_strongest": 38, "kinetic_energy_and_motion": "O 100%; stretches Cu–O"}, {"frequency_cm-1": 614, "symmetry": "Ag", "area_percent_of_strongest": 100, "kinetic_energy_and_motion": "O 100%; stretches Cu–O"}, {"frequency_cm-1": 627, "symmetry": "B2g", "area_percent_of_strongest": "<1", "kinetic_energy_and_motion": "O 99%"}, {"frequency_cm-1": 633, "symmetry": "B3g", "area_percent_of_strongest": "<1", "kinetic_energy_and_motion": "O 100%; stretches Cu–O"}], "optical_modes_by_where_symmetry_allows_them": {"Raman": "7Ag + 5B1g + 7B2g + 5B3g", "infrared": "9B1u + 7B2u + 9B3u", "neither Raman nor infrared": "8Au"}, "mean_electronic_permittivity": 8.49}, "structure": {"cell": {"a": 8.892, "b": 6.124, "c": 5.299}, "sites": [["Bi", "4c", 0.1832, 0.25, 0.5123], ["Cu", "4a", 0, 0, 0], ["O", "4c", 0.4266, 0.25, 0.6507], ["O", "8d", 0.1701, 0.4963, 0.8163]], "relaxed_in": "r²SCAN", "starting_structure": "a calculated one from the Alexandria database"}, "ground_state": {"method": "r²SCAN", "program": "dft", "energy_above_hull_meV_per_atom": 28, "magnetic_order": "none"}, "notes_on_the_results": {"notes": ["In the vibration at 614 cm⁻¹, with the largest move of an atom taken as 0.1 Å, the first-order changes of length include +0.02 to +0.10 Å for Cu–O (1.80 to 1.85 Å long, and changing most at 1.80) and −0.07 to +0.01 Å for Bi–O (2.21 to 2.29 Å long, and changing most at 2.21).", "For the three strongest lines, the sites with at least 15% of the kinetic energy are: O2 (94%) in the Ag line at 614 cm⁻¹; O2 (87%) in the Ag line at 180 cm⁻¹; O2 (71%) and O1 (29%) in the B1g line at 596 cm⁻¹. An element's sites are numbered in the structure's order.", "With a least direct gap of only 0.88 eV in r²SCAN, the Raman strengths are rough, and in our test a gap of 1.2 eV gave ZnO the wrong strongest line. They grow fast as a gap narrows, so any error in the gap shows in them, and a laser of 2.33 eV that is near the real gap, or above it, gives other strengths, by resonance.", "A separate calculation of its harmonic spectrum, by frozen waves, found no imaginary mode at its own wavevectors.", "The remaining notes are on the crystal's structure and ground state.", "The crystal's relaxation moved far from the starting structure."]}, "run_times": {"this_property": ["r²SCAN DFPT Γ-point phonons, permittivity and Born charges with their ground state (20 atoms, 90 k-points, further k-points of its own for the field's response): 86 s on 16 vCPUs (AMD EPYC).", "r²SCAN DFPT Raman tensors and χ⁽²⁾ with their ground state (20 atoms, 60 k-points, 120-point k-mesh for the density and further k-points of its own for the field's response): 4.0 min on 16 vCPUs (Intel Xeon).", "Together these used 87 vCPU-minutes."]}}